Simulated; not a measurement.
{"formula": "ScIr2Al2", "space_group": "P4/mbm", "property": "orbital make-up of the electronic states", "method": {"name": "r²SCAN, with Löwdin's projections of the states", "program": "our DFT code", "known_error": "In our tests on 61 crystals, our DFT code and VASP agreed within 0.05 eV on a centre and 1 point on a share nine times in ten, but another choice of orbitals often changes a share by 10 to 60% of itself, and typically moves a centre by 0.1 eV, or by 0.3 for an early metal's d and 0.7 for a metal's p."}, "notes": ["Our DFT code projects the states on free atoms' orbitals, made orthogonal by Löwdin's method, and our own script averages over energy, so counts and shares are approximate.", "A shell's centre is the mean energy of the middle 80% of its filled states, over all its element's atoms, and its marks are the means around their 10% and 90% points. Its count includes its share of the bonds, so a formally empty shell has one too.", "Energies are from the Fermi level, and states are counted down to −12 eV, or −17 for Sc 3d and Al 3p. A shell may have gaps between its marks, so its centre is a mean and needn't be a level. Weight in a distant band can pull a mark far out, and the centre too.", "Densities of states are of both spins, and are converged to about 5%, except beside narrow peaks and in dips. Those at the Fermi level are averaged over about 0.1 eV, so beside a steep edge they take in its tail.", "The rest of the states lies in shells that aren't named, such as most elements' outer s, or in no orbital, as between the atoms. Most metals' empty p shells aren't projected on, so their neighbours' counts and shares take in part of that weight.", "The d shell of Sc is wide enough to take in part of the neighbours' states, so its weight in the filled states and at the Fermi level can be too high.", "These states are calculated without spin–orbit coupling, which would split Ir 5d."], "caution": "The crystal's structure or ground state is in some doubt; see the notes after the results.", "structure": {"cell": {"a": 7.351, "c": 2.831}, "sites": [["Sc", "2a", 0, 0, 0], ["Ir", "4h", 0.1709, 0.6709, 0.5], ["Al", "4g", 0.3741, 0.8741, 0]], "relaxed_in": "r²SCAN", "starting_structure": "a calculated one from the Alexandria database"}, "values": {"filled_shells": {"Sc 3d": {"electrons_per_atom": 1.8, "centre_eV": -2.38, "lower_mark_eV": -5.6, "upper_mark_eV": -0.2}, "Ir 5d": {"electrons_per_atom": 8.2, "centre_eV": -3.21, "lower_mark_eV": -5.4, "upper_mark_eV": -1.4}, "Al 3p": {"electrons_per_atom": 2.2, "centre_eV": -4.42, "lower_mark_eV": -8.0, "upper_mark_eV": -1.2}}, "states_at_the_fermi_level_per_eV_per_atom": 0.44, "mean_states_per_eV_per_atom_in_ranges_from_the_fermi_level": {"−1.5 to 0 eV": 0.42, "−0.3 to 0 eV": 0.42, "0 to 0.3 eV": 0.47, "0 to 1.5 eV": 0.55}, "shares_at_the_fermi_level_percent": {"Sc 3d": 38, "Ir 5d": 30, "Al 3p": 20, "the rest": 13}, "states_at_the_fermi_level_per_eV_per_atom_of_its_element": {"Sc 3d": 0.82, "Ir 5d": 0.32, "Al 3p": 0.22}}, "ground_state": {"method": "r²SCAN", "program": "our DFT code", "energy_above_hull_meV_per_atom": 113, "magnetic_order": "ferromagnetic", "kind_of_order_is_decided_in_this_method": false}, "notes_on_the_results": {"notes": ["Within 1.5 eV of the Fermi level the density of states, per eV and atom and averaged over about 0.1 eV, is highest (0.72) at +1.25 eV. Within 1.5 eV of the Fermi level it is lowest (0.30) at −0.75 eV.", "The remaining notes are on the crystal's structure and ground state.", "The magnetic order is undecided, since the lowest states are too close to rank with confidence. DFT often gives a metal weak moments that the real one lacks, so this one's may not be real."]}, "run_times": {"this_property": ["Our DFT code, r²SCAN single point with density of states (10 atoms, 325 k-points, 1,863-point k-mesh for the density of states, spin-polarised): 24 s on 16 vCPUs (AMD EPYC)."]}}